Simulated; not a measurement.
{"formula": "Ca2FeIr3Ga4", "space_group": "P-4m2", "property": "magnetic ground state among collinear orders", "method": {"name": "r²SCAN", "program": "dft", "known_error": "On metals of V to Ni other than oxides and halides in our tests, it told rightly whether a magnet has a net moment or is an antiferromagnet in 82 of 96, made strong magnets' net moments 14% too large on average, and gave moments to 13 of 22 that have no magnetic order. Its competing phases and elements may have used any of our builds. Put on one zero, their energies agreed within 0.13 meV per atom in nine of ten, but about one magnetic run in fifty ended in another state."}, "notes": ["The moments are spins alone, and a site's is that within a sphere whose radius is about 0.4 of its atom's shortest bond.", "A label such as Ir1 counts that element's sites, in the structure's order.", "The values with spin–orbit coupling rest on a further run, with no atom moved and the spins started along c. All the others leave it out.", "Moments that are too large can reverse the polarisation's sign, as they do in iron.", "r²SCAN puts the magnetic metals Cr, Fe and Co too low in energy beside many of their compounds, so one that has been made can seem unstable, most of all where that element is among its competing phases.", "In our tests r²SCAN made most magnetic metals' net moments too large, a few by over half. A weak moment can be several times too large, and even a large one may not be real."], "caution": "Some of these results are doubtful; see the notes after them.", "structure": {"cell": {"a": 4.032, "c": 10.986}, "sites": [["Ca", "2g", 0, 0.5, 0.2532], ["Fe", "1a", 0, 0, 0], ["Ir", "1b", 0.5, 0.5, 0], ["Ir", "2g", 0, 0.5, 0.6357], ["Ga", "1c", 0.5, 0.5, 0.5], ["Ga", "1d", 0, 0, 0.5], ["Ga", "2g", 0, 0.5, 0.863]], "relaxed_in": "r²SCAN", "starting_structure": "a calculated one from the Alexandria database"}, "values": {"magnetic_order": "ferromagnetic", "kind_of_order_is_decided_in_this_method": true, "net_moment_μB_per_formula_unit": 2.4, "magnetisation_T": 0.16, "site_moments_μB": {"Ca": -0.03, "Fe": 2.8, "Ir1": 0.15, "Ir2": -0.03, "Ga3": -0.06}, "spin_polarisation_at_fermi_level_percent": -13, "with_spin_orbit": {"sizes_of_spin_moments_μB": {"Fe": 2.79}, "net_spin_moment_μB_per_formula_unit": 2.38}, "without_it_on_the_same_k_points": {"sizes_of_spin_moments_μB": {"Fe": 2.8}, "net_spin_moment_μB_per_formula_unit": 2.36}, "list_of_orders": [{"order": "parallel spins", "energy_meV_per_magnetic_atom": 0}, {"order": "spins opposed in none of the Fe–Fe pairs at 4.03 Å and all at 10.99 Å", "energy_meV_per_magnetic_atom": 5.8}, {"order": "spins opposed in 1/4 of the Fe–Fe pairs at 4.03 Å and none at 10.99 Å", "energy_meV_per_magnetic_atom": 7.5}, {"order": "spins opposed in all of the Fe–Fe pairs at 4.03 Å and all at 10.99 Å", "energy_meV_per_magnetic_atom": 20}]}, "ground_state": {"method": "r²SCAN", "program": "dft", "energy_above_hull_meV_per_atom": 76}, "notes_on_the_results": {"notes": ["By their coarse meshes of k-points, the list's energies can be several meV off.", "The polarisation is averaged over about 0.1 eV, and is negative since it favours the minority spin.", "This is the lowest state found from eight collinear starts. The list's distances and energies, per Fe, are from rougher runs with fewer k-points, on the structure relaxed from parallel spins. With the full k-points, and relaxed only where that promised a gain, the best other state lies 5.7 meV per Fe higher. The list leaves out further states, from +31 up."]}}